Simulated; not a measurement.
{"material": "Fd-3m MgCu₂(111) on P-6m2 WN(0001)", "family": "joints between two conductors", "design": {"substrate": "WN", "film": "MgCu2", "fit": 1}, "method": "One abrupt interface between two stoichiometric slabs in vacuum, at 0 K, with the film strained to the substrate. Indices are on the axes of each space group's standard setting. Each crystal was relaxed beforehand in r²SCAN+rVV10 in VASP. The learned potential PET-MAD ranked its faces and endings, and with D3 chose the arrangement, and but for magnetic metals and some other magnets set the film's thinning and inner displacements and each slab's far face, which DFT holds as they are. r²SCAN+rVV10 in our DFT code (PAW, 480 eV, dipole correction) relaxed up to 6 Å on each side of the interface, and the same atoms of each slab alone, for up to three pairs of endings. The values are those of the pair with the highest work of separation less the cost of its two cuts, which is the potential's less what the bare slabs gain in DFT.", "check_against_measurements": {"summary": "The works were compared with published values for 30 pairs. The 6 pairs of solid elements, whose values rest on estimated surface energies, were 0.27 J/m² off (root mean square), but the 24 of a metal on a carbide, nitride or boride, mostly measured as liquid drops and then raised by 28% (the median by which the solid metals' calculated surface energies exceed their liquids' measured surface tensions), were 1.3 J/m² too high on average, and their differences hardly beat predicting none (1.15 against 1.26 J/m²). The work functions of 41 faces, nearly all of elements, were 0.31 eV off, and 0.11 eV too low on average. Works between other compounds, and the distance, are unchecked. About a fifth of the library was added after this comparison: most of its magnets, ordered alloys and semimetals, every crystal of over 24 atoms, and those with Pr, Nd or a noble gas.", "properties": {"work of separation": {"bar": "missed, with an error in a change of 1.18 J/m², against a bar of 0.45 and 1.44 for predicting no change", "least_change_taken_as_resolved": "1.45 J/m²"}, "contact potential": {"bar": "missed, with an error in a change of 0.41 eV, against a bar of 0.30 and 0.82 for predicting no change", "least_change_taken_as_resolved": "0.45 eV"}}}, "warnings": ["Nothing tests how far the two crystals would react in time, or whether this interface could be grown. Other faces, endings or oxygen contents can give very different values."], "substrate": {"formula": "WN", "space_group": "P-6m2", "lattice_lengths_A": [2.845, 2.845, 2.888], "face": "(0001)", "cells_in_the_ending": 1, "outer_planes_before_relaxing": "W, N at 1.4 Å, W at 2.9 Å", "on_the_relaxed_bare_face": "each element's outermost atom lies at a depth of 0.0 Å for W and 1.4 Å for N", "bare_work_function_eV": 5.29}, "film": {"formula": "MgCu2", "space_group": "Fd-3m", "lattice_lengths_A": [6.94, 6.94, 6.94], "face": "(111)", "cells_in_the_ending": 1, "outer_planes_before_relaxing": "Cu₃, Mg at 1.5 Å, Cu at 2.0 Å, Mg at 2.5 Å", "on_the_relaxed_bare_face": "each element's outermost atom lies at a depth of 0.0 Å for Cu and 1.2 Å for Mg", "note": "The lattice lengths are the unstrained crystal's, and the bare levels the strained film's.", "bare_work_function_eV": 4.51}, "fit": "1 cell of MgCu₂(111) on 3 of WN(0001), with [1-10] along [1-100], in 21.0 Å² and 42 atoms; the film is strained by +0.4% and +0.4% in the plane and −0.1% along its normal", "values": {"work_of_separation_J_per_m2": 4.93, "shortest_distance_across_A": 2.64, "contact_potential_eV": -0.78}, "standard_errors": {}, "definitions": {"work_of_separation_J_per_m2": "The energy to part the interface into two relaxed slabs, with the film still strained.", "shortest_distance_across_A": "The shortest distance between an atom of the substrate and one of the film.", "contact_potential_eV": "The film's work function less the substrate's, on the bare faces that join."}, "search": ["the learned potential PET-MAD, with D3's dispersion, relaxed 48 placings of 6 pairs of endings, and has a work of separation of 4.81 J/m² for this one", "WN ends, before relaxing and in one cell of its face, in W, N at 1.4 Å, W at 2.9 Å", "MgCu₂ ends, before relaxing and in one cell of its face, in Cu₃, Mg at 1.5 Å, Cu at 2.0 Å, Mg at 2.5 Å"], "other_endings": ["in the same DFT with MgCu₂ ending in Mg, Cu at 0.5 Å, Mg at 1.0 Å, Cu₃ at 2.5 Å, which ranks 0.81 J/m² behind: contact potential −1.29 eV and work of separation 4.12 J/m², with a bare work function of 4.00 eV for MgCu₂ and Cu–W nearest across (its joined cell's furthest atom, of Mg, moved 0.39 Å)", "in the same DFT with WN ending in N, W at 1.4 Å, N at 2.9 Å and MgCu₂ ending in Mg, Cu at 0.5 Å, Mg at 1.0 Å, Cu₃ at 2.5 Å, which ranks 1.14 J/m² behind: contact potential −3.14 eV and work of separation 3.82 J/m², with a bare work function of 7.14 eV for WN, a bare work function of 4.00 eV for MgCu₂ and Mg–N nearest across (its joined cell's furthest atom, of Mg, moved 0.31 Å)"], "bonding": "shortest distance across 2.64 Å (Cu–W, the film's atom first); contacts within 1.17 times their covalent radii and 0.7 Å of both atoms' shortest: Cu–W 57.1 per nm² at 2.64–2.85 Å, Mg–W 4.8 per nm² at 2.86 Å", "structure": {"cell_A": [[0.0, 4.927, 0.0], [-4.267, -2.464, 0.0], [0.0, 0.0, 35.84]], "symbols": "N W N W N W N W N W N W N W N W N W N W N W N W Mg Cu Mg Cu Cu Cu Mg Cu Mg Cu Cu Cu Mg Cu Mg Cu Cu Cu", "substrate_atoms": 24, "positions_from_the_learned_potential_A": [[-2.84, 1.65, 6.78], [-2.84, 0.0, 7.91], [-2.84, 1.64, 9.44], [-2.84, 0.0, 10.81], [-2.85, 1.64, 12.24], [-2.85, -0.0, 13.75], [-2.85, 1.67, 14.99], [-2.85, -0.01, 17.33], [-4.26, -0.82, 6.78], [-4.26, -2.46, 7.91], [-4.26, -0.82, 9.44], [-4.27, -2.46, 10.81], [-4.27, -0.82, 12.24], [-0.0, 4.92, 13.66], [-0.03, 1.63, 14.99], [-0.01, 4.92, 16.52], [-1.42, -0.82, 6.78], [-1.42, 2.47, 7.91], [-1.42, -0.82, 9.44], [-1.42, 2.47, 10.81], [-1.42, -0.82, 12.24], [-1.42, 2.46, 13.66], [-1.4, 4.09, 14.99], [-1.42, 2.46, 16.52], [-2.85, -0.01, 29.06], [-1.43, 2.46, 28.66], [-0.01, 4.92, 28.15], [-2.14, 3.68, 26.67], [-0.01, 2.45, 26.67], [-2.14, 1.22, 26.67], [-0.0, 4.92, 25.15], [-2.85, -0.01, 24.68], [-1.43, 2.45, 24.2], [-3.56, 1.22, 22.71], [-1.43, -0.01, 22.71], [-3.56, -1.24, 22.71], [-1.43, 2.45, 21.21], [-0.01, 4.92, 20.76], [-2.85, -0.01, 20.18], [-0.72, 1.22, 18.75], [-2.84, 2.46, 18.75], [-0.71, 3.68, 18.75]], "relaxed_positions_A": [[-2.84, 1.65, 6.78], [-2.84, 0.0, 7.91], [-2.84, 1.64, 9.44], [-2.84, 0.0, 10.81], [-2.84, 1.65, 12.24], [-2.84, -0.0, 13.74], [-2.84, 1.65, 15.01], [-2.84, -0.01, 17.3], [-4.26, -0.82, 6.78], [-4.26, -2.46, 7.91], [-4.26, -0.82, 9.44], [-4.27, -2.46, 10.81], [-4.27, -0.82, 12.24], [0.0, 4.93, 13.67], [-0.0, 1.64, 15.01], [0.0, 4.93, 16.48], [-1.42, -0.82, 6.78], [-1.42, 2.47, 7.91], [-1.42, -0.82, 9.44], [-1.42, 2.47, 10.81], [-1.42, -0.82, 12.24], [-1.42, 2.46, 13.67], [-1.42, 4.1, 15.01], [-1.42, 2.46, 16.48], [-2.85, -0.01, 29.06], [-1.43, 2.46, 28.66], [-0.0, 4.92, 28.15], [-2.14, 3.68, 26.67], [-0.0, 2.45, 26.67], [-2.14, 1.22, 26.67], [-0.0, 4.92, 25.15], [-2.85, -0.01, 24.69], [-1.42, 2.45, 24.2], [-3.55, 1.22, 22.69], [-1.43, -0.01, 22.69], [-3.56, -1.24, 22.7], [-1.42, 2.46, 21.19], [-0.0, 4.92, 20.71], [-2.84, -0.0, 20.15], [-0.72, 1.23, 18.71], [-2.83, 2.47, 18.7], [-0.7, 3.68, 18.71]], "largest_force_eV_per_A": 0.017}, "run_times": ["structure search with the learned potential PET-MAD and D3 (42 atoms): 117 s on 16 vCPUs (AMD EPYC).", "r²SCAN+rVV10 relaxation of a slab in our DFT code, 7 runs (18 to 42 atoms): 24 to 72 s each on 16 vCPUs (AMD EPYC, Intel Xeon).", "r²SCAN+rVV10 single point of a slab in our DFT code, 7 runs (18 to 42 atoms): 18 to 117 s each on 16 vCPUs (AMD EPYC, Intel Xeon)."]}